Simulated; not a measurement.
{"material": "monolayer GeSe on ZrSiTe", "family": "contacts to monolayer semiconductors", "design": {"channel": "GeSe", "contact": "ZrSiTe", "face": null}, "system": "monolayer GeSe on ZrSiTe", "channel": "GeSe", "contact": "ZrSiTe", "contact_structure": "ZrSiS type", "contact_face": "(001)", "method": "One unstrained sheet on a slab of the contact, relaxed in r²SCAN+rVV10 by our DFT code, with 0.1 eV of Gaussian smearing, from a structure that the learned potential PET-MAD had chosen and relaxed. The free sheet's HSE06 band edges, with spin–orbit shifts from r²SCAN in VASP, are placed by the electrostatic potential at the sheet's innermost atoms. The values are the cells' weighted mean.", "check_against_measurements": {"summary": "Against published spectra of 18 monolayers on clean conductors (such as those of Bruix et al.), hole barriers were 0.20 eV off (root mean square, and 0.64 at worst), and the change from one channel to another 0.13 eV off, while three monolayer transistors' electron barriers (Xing et al. and Liu et al.) were 0.16 to 0.63 eV under the calculated ones. The change from one contact to another is much less sure: in those spectra it was 0.23 eV off, no better than predicting no change (0.20), and in devices, mostly of thicker flakes that were calculated as one sheet, it was 0.34 eV off against 0.42, a gain that rests on one laboratory's series, with only 5 of 14 large calculated changes measured at half their size or more. One more measured contact gave no result, as its relaxation didn't settle. A later comparison, with one spectrum each of MoSSe, WSSe, PtTe₂, phosphorene, arsenene and PbI₂ (such as that of Sakano et al.), was worse: their hole barriers were 0.38 eV off (0.73 for phosphorene), and a change of channel 0.41 eV, against 0.73 for predicting none. Beyond those, only the dichalcogenides of Mo and W, PtSe₂, InSe and GaSe were compared. The other properties, the metallic compounds and most of the other contacts weren't.", "properties": {"electron barrier": {"bar": "missed, with an error of 0.23 eV in a change of contact in spectra, against 0.20 for predicting no change, though it met the bar in devices and, over all the spectra, for a change of channel", "least_change_taken_as_resolved": "0.45 eV"}, "hole barrier": {"bar": "missed, with an error of 0.23 eV in a change of contact in spectra, against 0.20 for predicting no change, though it met the bar in devices and, over all the spectra, for a change of channel", "least_change_taken_as_resolved": "0.45 eV"}}, "failed": {"a barrier's change between two contacts, against spectra": "an error in a change of 0.23 eV, against a bar of 0.40 and 0.20 for predicting no change, though it beat that against devices"}}, "limits": "This is an ideal, clean and static contact to an undoped sheet, unlike a metal that is evaporated straight onto one. The free sheet's edges are moved rigidly, which leaves out the contact's screening of the gap and the mixing of their states. Barriers read from transistors can be far lower. Only pure Fe, Co and Ni have spin, and no charge density wave is looked for, though a contact's free top layer can relax into one. The sheet can shift one thin slab's work function by up to about 0.3 eV.", "definitions": "The electron barrier is the sheet's conduction edge less the Fermi level, and the hole barrier the Fermi level less its valence edge. The spacing is between the two facing planes of atoms. The work of separation parts the two without letting either relax.", "free_sheet": {"structure": "puckered", "lattice_A": [3.768, 4.628], "ionisation_energy_eV": 5.114, "electron_affinity_eV": 3.244}, "values": {"electron_barrier_eV": 1.552, "hole_barrier_eV": 0.319, "work_function_of_slab_underside_eV": 4.921, "vacuum_level_change_on_adding_sheet_eV": -0.057, "rigid_work_of_separation_J_per_m2": 0.329, "spacing_between_outer_planes_A": 3.419}, "cells": [{"contact_thickness": "1 layer", "contact_strains": [0.0226, 0.0047], "area_A2": 69.76, "weight": 0.575, "values": {"electron_barrier_eV": 1.572, "hole_barrier_eV": 0.298, "work_function_of_slab_underside_eV": 4.971, "vacuum_level_change_on_adding_sheet_eV": -0.077, "rigid_work_of_separation_J_per_m2": 0.33, "spacing_between_outer_planes_A": 3.398}, "largest_force_eV_per_A": 0.009, "structure_from_learned_potential": {"cell_A": [[3.768, 0.0, 0.0], [0.0, 18.511, 0.0], [0.0, 0.0, 26.975]], "symbols": ["Ge", "Ge", "Se", "Se", "Ge", "Ge", "Se", "Se", "Ge", "Ge", "Se", "Se", "Ge", "Ge", "Se", "Se", "Te", "Te", "Te", "Te", "Te", "Zr", "Zr", "Zr", "Zr", "Zr", "Si", "Si", "Si", "Si", "Si", "Si", "Si", "Si", "Si", "Si", "Zr", "Zr", "Zr", "Zr", "Zr", "Te", "Te", "Te", "Te", "Te"], "positions_A": [[3.813, 11.889, 17.328], [5.695, 14.227, 19.961], [3.812, 12.497, 19.811], [5.694, 14.738, 17.476], [3.81, 16.457, 17.215], [5.692, 18.906, 19.835], [3.81, 17.182, 19.649], [5.693, 19.551, 17.384], [3.81, 21.297, 17.342], [5.692, 23.579, 19.908], [3.809, 21.837, 19.814], [5.692, 24.128, 17.417], [3.809, 25.879, 17.363], [5.695, 28.136, 19.975], [3.811, 26.401, 19.86], [5.696, 28.659, 17.485], [0.009, 14.82, 13.939], [0.006, 11.113, 13.929], [-0.0, 7.402, 13.922], [0.0, 3.687, 13.918], [0.003, -0.003, 13.93], [1.891, 12.968, 12.591], [1.886, 9.257, 12.584], [1.884, 5.544, 12.588], [1.885, 1.839, 12.581], [1.89, 16.665, 12.585], [0.003, 12.962, 10.481], [0.001, 9.258, 10.479], [-0.001, 5.552, 10.481], [-0.0, 1.85, 10.473], [0.002, 16.662, 10.475], [1.884, 14.812, 10.472], [1.884, 11.111, 10.476], [1.882, 7.402, 10.476], [1.881, 3.699, 10.473], [1.883, -0.002, 10.466], [0.0, 14.809, 8.361], [0.0, 11.107, 8.361], [0.0, 7.405, 8.361], [0.0, 3.702, 8.361], [0.0, 0.0, 8.361], [1.884, 12.958, 7.0], [1.884, 9.256, 7.0], [1.884, 5.553, 7.0], [1.884, 1.851, 7.0], [1.884, 16.66, 7.0]]}, "structure_after_dft": {"cell_A": [[3.768, 0.0, 0.0], [0.0, 18.511, 0.0], [0.0, 0.0, 26.975]], "symbols": ["Ge", "Ge", "Se", "Se", "Ge", "Ge", "Se", "Se", "Ge", "Ge", "Se", "Se", "Ge", "Ge", "Se", "Se", "Te", "Te", "Te", "Te", "Te", "Zr", "Zr", "Zr", "Zr", "Zr", "Si", "Si", "Si", "Si", "Si", "Si", "Si", "Si", "Si", "Si", "Zr", "Zr", "Zr", "Zr", "Zr", "Te", "Te", "Te", "Te", "Te"], "positions_A": [[3.807, 11.922, 17.3], [5.691, 14.227, 19.917], [3.807, 12.498, 19.796], [5.691, 14.774, 17.442], [3.807, 16.503, 17.246], [5.692, 18.905, 19.814], [3.807, 17.178, 19.696], [5.692, 19.506, 17.355], [3.808, 21.254, 17.319], [5.692, 23.571, 19.829], [3.808, 21.834, 19.795], [5.692, 24.124, 17.339], [3.808, 25.881, 17.339], [5.691, 28.149, 19.892], [3.807, 26.413, 19.845], [5.691, 28.683, 17.398], [0.002, 14.81, 13.958], [0.001, 11.108, 13.936], [-0.0, 7.404, 13.936], [-0.001, 3.701, 13.939], [0.001, -0.001, 13.951], [1.885, 12.965, 12.607], [1.884, 9.254, 12.605], [1.884, 5.547, 12.605], [1.884, 1.846, 12.606], [1.885, 16.663, 12.608], [0.0, 12.959, 10.496], [0.0, 9.255, 10.495], [-0.0, 5.552, 10.495], [0.0, 1.85, 10.494], [0.001, 16.66, 10.496], [1.885, 14.812, 10.487], [1.884, 11.108, 10.486], [1.884, 7.402, 10.486], [1.884, 3.7, 10.486], [1.885, -0.001, 10.485], [0.0, 14.809, 8.372], [0.0, 11.107, 8.372], [0.0, 7.405, 8.372], [0.0, 3.702, 8.372], [0.0, 0.0, 8.372], [1.884, 12.958, 7.031], [1.884, 9.256, 7.031], [1.884, 5.553, 7.031], [1.884, 1.851, 7.031], [1.884, 16.66, 7.031]]}}, {"contact_thickness": "1 layer", "contact_strains": [-0.0053, -0.0316], "area_A2": 209.27, "weight": 0.425, "values": {"electron_barrier_eV": 1.524, "hole_barrier_eV": 0.346, "work_function_of_slab_underside_eV": 4.853, "vacuum_level_change_on_adding_sheet_eV": -0.031, "rigid_work_of_separation_J_per_m2": 0.327, "spacing_between_outer_planes_A": 3.447}, "largest_force_eV_per_A": 0.036, "structure_from_learned_potential": {"cell_A": [[3.768, 13.884, 0.0], [-15.073, 0.0, 0.0], [0.0, 0.0, 27.274]], "symbols": ["Ge", "Ge", "Se", "Se", "Ge", "Ge", "Se", "Se", "Ge", "Ge", "Se", "Se", "Ge", "Ge", "Se", "Se", "Ge", "Ge", "Se", "Se", "Ge", "Ge", "Se", "Se", "Ge", "Ge", "Se", "Se", "Ge", "Ge", "Se", "Se", "Ge", "Ge", "Se", "Se", "Ge", "Ge", "Se", "Se", "Ge", "Ge", "Se", "Se", "Ge", "Ge", "Se", "Se", "Te", "Te", "Te", "Te", "Te", "Te", "Te", "Te", "Te", "Te", "Te", "Te", "Te", "Te", "Te", "Te", "Zr", "Zr", "Zr", "Zr", "Zr", "Zr", "Zr", "Zr", "Zr", "Zr", "Zr", "Zr", "Zr", "Zr", "Zr", "Zr", "Si", "Si", "Si", "Si", "Si", "Si", "Si", "Si", "Si", "Si", "Si", "Si", "Si", "Si", "Si", "Si", "Si", "Si", "Si", "Si", "Si", "Si", "Si", "Si", "Si", "Si", "Si", "Si", "Si", "Si", "Si", "Si", "Zr", "Zr", "Zr", "Zr", "Zr", "Zr", "Zr", "Zr", "Zr", "Zr", "Zr", "Zr", "Zr", "Zr", "Zr", "Zr", "Te", "Te", "Te", "Te", "Te", "Te", "Te", "Te", "Te", "Te", "Te", "Te", "Te", "Te", "Te", "Te"], "positions_A": [[-14.749, 8.462, 17.559], [-12.884, 10.83, 20.207], [-14.759, 9.1, 20.005], [-12.88, 11.439, 17.755], [-14.783, 13.138, 17.593], [-12.882, 15.487, 20.195], [-14.763, 13.75, 20.042], [-12.869, 16.042, 17.714], [-14.755, 17.79, 17.609], [-12.861, 20.069, 20.252], [-14.755, 18.347, 20.084], [-12.861, 20.614, 17.78], [-10.992, 8.478, 17.554], [-9.11, 10.845, 20.182], [-10.989, 9.118, 19.994], [-9.114, 11.449, 17.724], [-10.998, 13.193, 17.648], [-9.097, 15.477, 20.226], [-10.992, 13.75, 20.114], [-9.108, 16.002, 17.742], [-10.973, 17.772, 17.601], [-9.092, 20.054, 20.274], [-10.981, 18.333, 20.086], [-9.097, 20.622, 17.812], [-7.203, 8.5, 17.568], [-5.34, 10.834, 20.206], [-7.222, 9.114, 20.02], [-5.354, 11.408, 17.743], [-7.22, 13.178, 17.623], [-5.332, 15.454, 20.243], [-7.222, 13.729, 20.102], [-5.341, 15.998, 17.769], [-7.216, 17.727, 17.552], [-5.335, 20.067, 20.236], [-7.211, 18.338, 20.024], [-5.324, 20.658, 17.776], [-3.428, 8.484, 17.572], [-1.58, 10.815, 20.236], [-3.458, 9.094, 20.029], [-1.586, 11.393, 17.779], [-3.463, 13.127, 17.568], [-1.58, 15.472, 20.192], [-3.451, 13.73, 20.032], [-1.566, 16.04, 17.721], [-3.471, 17.744, 17.56], [-1.565, 20.081, 20.214], [-3.446, 18.353, 20.02], [-1.549, 20.643, 17.744], [-7.768, 13.009, 14.138], [-4.23, 12.152, 14.139], [-0.696, 11.286, 14.133], [2.832, 10.407, 14.133], [-8.71, 9.535, 14.152], [-5.178, 8.677, 14.157], [-1.65, 7.818, 14.141], [1.88, 6.942, 14.124], [-9.661, 6.064, 14.132], [-6.122, 5.202, 14.149], [-2.59, 4.34, 14.139], [0.938, 3.468, 14.135], [-10.604, 2.602, 14.144], [-7.068, 1.736, 14.153], [-3.528, 0.871, 14.14], [0.005, -0.006, 14.133], [-6.474, 10.838, 12.722], [-2.94, 9.982, 12.717], [0.593, 9.115, 12.712], [-10.946, 8.238, 12.715], [-7.416, 7.369, 12.721], [-3.886, 6.509, 12.721], [-0.354, 5.644, 12.715], [-11.895, 4.771, 12.712], [-8.359, 3.901, 12.718], [-4.83, 3.036, 12.717], [-1.297, 2.167, 12.714], [-12.833, 1.297, 12.715], [-9.297, 0.434, 12.719], [-1.995, 13.456, 12.716], [1.535, 12.581, 12.713], [-10.008, 11.703, 12.714], [-6.003, 12.581, 10.58], [-2.47, 11.716, 10.576], [1.063, 10.848, 10.572], [-10.477, 9.976, 10.574], [-6.945, 9.109, 10.578], [-3.414, 8.244, 10.578], [0.118, 7.377, 10.574], [-11.422, 6.507, 10.573], [-7.888, 5.638, 10.576], [-4.356, 4.773, 10.577], [-0.824, 3.905, 10.577], [-12.365, 3.035, 10.576], [-8.831, 2.168, 10.576], [-5.297, 1.302, 10.574], [-1.764, 0.433, 10.574], [-9.536, 13.447, 10.577], [-8.239, 11.278, 10.583], [-4.708, 10.413, 10.584], [-1.176, 9.547, 10.58], [2.358, 8.677, 10.579], [-9.181, 7.807, 10.581], [-5.65, 6.941, 10.583], [-2.12, 6.075, 10.583], [1.413, 5.206, 10.581], [-10.126, 4.337, 10.581], [-6.593, 3.47, 10.581], [-3.06, 2.603, 10.581], [0.473, 1.734, 10.583], [-11.067, 0.867, 10.584], [-7.534, 0.001, 10.583], [-0.232, 13.017, 10.58], [3.302, 12.147, 10.58], [-7.772, 13.016, 8.445], [-4.239, 12.148, 8.445], [-0.707, 11.28, 8.445], [2.826, 10.413, 8.445], [-8.714, 9.545, 8.445], [-5.181, 8.677, 8.445], [-1.649, 7.81, 8.445], [1.884, 6.942, 8.445], [-9.656, 6.074, 8.445], [-6.124, 5.206, 8.445], [-2.591, 4.339, 8.445], [0.942, 3.471, 8.445], [-10.598, 2.603, 8.445], [-7.066, 1.735, 8.445], [-3.533, 0.868, 8.445], [0.0, 0.0, 8.445], [-6.477, 10.847, 7.0], [-2.944, 9.979, 7.0], [0.589, 9.111, 7.0], [-10.952, 8.243, 7.0], [-7.419, 7.376, 7.0], [-3.886, 6.508, 7.0], [-0.353, 5.64, 7.0], [-11.894, 4.772, 7.0], [-8.361, 3.905, 7.0], [-4.828, 3.037, 7.0], [-1.295, 2.169, 7.0], [-12.836, 1.302, 7.0], [-9.303, 0.434, 7.0], [-2.002, 13.45, 7.0], [1.531, 12.582, 7.0], [-10.01, 11.714, 7.0]]}, "structure_after_dft": {"cell_A": [[3.768, 13.884, 0.0], [-15.073, 0.0, 0.0], [0.0, 0.0, 27.274]], "symbols": ["Ge", "Ge", "Se", "Se", "Ge", "Ge", "Se", "Se", "Ge", "Ge", "Se", "Se", "Ge", "Ge", "Se", "Se", "Ge", "Ge", "Se", "Se", "Ge", "Ge", "Se", "Se", "Ge", "Ge", "Se", "Se", "Ge", "Ge", "Se", "Se", "Ge", "Ge", "Se", "Se", "Ge", "Ge", "Se", "Se", "Ge", "Ge", "Se", "Se", "Ge", "Ge", "Se", "Se", "Te", "Te", "Te", "Te", "Te", "Te", "Te", "Te", "Te", "Te", "Te", "Te", "Te", "Te", "Te", "Te", "Zr", "Zr", "Zr", "Zr", "Zr", "Zr", "Zr", "Zr", "Zr", "Zr", "Zr", "Zr", "Zr", "Zr", "Zr", "Zr", "Si", "Si", "Si", "Si", "Si", "Si", "Si", "Si", "Si", "Si", "Si", "Si", "Si", "Si", "Si", "Si", "Si", "Si", "Si", "Si", "Si", "Si", "Si", "Si", "Si", "Si", "Si", "Si", "Si", "Si", "Si", "Si", "Zr", "Zr", "Zr", "Zr", "Zr", "Zr", "Zr", "Zr", "Zr", "Zr", "Zr", "Zr", "Zr", "Zr", "Zr", "Zr", "Te", "Te", "Te", "Te", "Te", "Te", "Te", "Te", "Te", "Te", "Te", "Te", "Te", "Te", "Te", "Te"], "positions_A": [[-14.736, 8.444, 17.494], [-12.88, 10.821, 20.132], [-14.748, 9.08, 19.944], [-12.878, 11.44, 17.688], [-14.789, 13.132, 17.54], [-12.899, 15.502, 20.096], [-14.768, 13.754, 19.994], [-12.884, 16.058, 17.613], [-14.784, 17.802, 17.576], [-12.858, 20.066, 20.192], [-14.759, 18.355, 20.061], [-12.86, 20.607, 17.718], [-10.989, 8.468, 17.493], [-9.112, 10.857, 20.109], [-10.985, 9.121, 19.936], [-9.115, 11.456, 17.654], [-11.004, 13.202, 17.611], [-9.101, 15.48, 20.155], [-11.009, 13.77, 20.084], [-9.112, 16.012, 17.669], [-10.981, 17.787, 17.568], [-9.085, 20.038, 20.227], [-10.981, 18.32, 20.066], [-9.086, 20.609, 17.766], [-7.205, 8.525, 17.537], [-5.327, 10.837, 20.138], [-7.225, 9.128, 19.998], [-5.352, 11.401, 17.675], [-7.212, 13.182, 17.591], [-5.334, 15.444, 20.174], [-7.23, 13.724, 20.079], [-5.345, 15.989, 17.7], [-7.214, 17.733, 17.51], [-5.332, 20.064, 20.182], [-7.199, 18.326, 19.991], [-5.311, 20.667, 17.728], [-3.422, 8.492, 17.534], [-1.565, 10.794, 20.178], [-3.456, 9.08, 20.0], [-1.585, 11.379, 17.729], [-3.451, 13.122, 17.528], [-1.589, 15.46, 20.138], [-3.455, 13.716, 20.0], [-1.575, 16.04, 17.672], [-3.482, 17.74, 17.512], [-1.572, 20.086, 20.147], [-3.446, 18.354, 19.978], [-1.553, 20.661, 17.68], [-7.774, 13.008, 14.164], [-4.232, 12.151, 14.161], [-0.696, 11.289, 14.163], [2.829, 10.409, 14.163], [-8.716, 9.537, 14.187], [-5.186, 8.682, 14.186], [-1.652, 7.821, 14.158], [1.879, 6.942, 14.149], [-9.664, 6.061, 14.166], [-6.118, 5.206, 14.182], [-2.582, 4.349, 14.173], [0.944, 3.47, 14.157], [-10.602, 2.594, 14.165], [-7.07, 1.734, 14.187], [-3.534, 0.878, 14.176], [-0.002, -0.002, 14.168], [-6.48, 10.84, 12.756], [-2.944, 9.985, 12.752], [0.591, 9.118, 12.749], [-10.949, 8.24, 12.751], [-7.42, 7.371, 12.757], [-3.888, 6.512, 12.755], [-0.355, 5.645, 12.747], [-11.895, 4.769, 12.747], [-8.36, 3.902, 12.754], [-4.83, 3.041, 12.754], [-1.298, 2.17, 12.753], [-12.836, 1.296, 12.749], [-9.299, 0.432, 12.752], [-1.997, 13.458, 12.752], [1.532, 12.587, 12.749], [-10.013, 11.705, 12.751], [-6.006, 12.58, 10.607], [-2.472, 11.717, 10.606], [1.061, 10.849, 10.604], [-10.48, 9.976, 10.605], [-6.949, 9.109, 10.608], [-3.416, 8.246, 10.607], [0.118, 7.378, 10.604], [-11.422, 6.507, 10.604], [-7.89, 5.639, 10.608], [-4.357, 4.774, 10.608], [-0.825, 3.905, 10.606], [-12.366, 3.035, 10.604], [-8.832, 2.169, 10.606], [-5.298, 1.305, 10.606], [-1.766, 0.436, 10.606], [-9.539, 13.446, 10.605], [-8.243, 11.278, 10.613], [-4.711, 10.413, 10.613], [-1.178, 9.547, 10.611], [2.356, 8.677, 10.611], [-9.184, 7.808, 10.613], [-5.654, 6.942, 10.614], [-2.122, 6.076, 10.612], [1.412, 5.206, 10.61], [-10.127, 4.337, 10.612], [-6.594, 3.471, 10.613], [-3.062, 2.605, 10.613], [0.47, 1.735, 10.612], [-11.069, 0.866, 10.612], [-7.535, 0.001, 10.612], [-0.235, 13.018, 10.611], [3.298, 12.148, 10.611], [-7.772, 13.016, 8.464], [-4.239, 12.148, 8.464], [-0.707, 11.28, 8.464], [2.826, 10.413, 8.464], [-8.714, 9.545, 8.464], [-5.181, 8.677, 8.464], [-1.649, 7.81, 8.464], [1.884, 6.942, 8.464], [-9.656, 6.074, 8.464], [-6.124, 5.206, 8.464], [-2.591, 4.339, 8.464], [0.942, 3.471, 8.464], [-10.598, 2.603, 8.464], [-7.066, 1.735, 8.464], [-3.533, 0.868, 8.464], [0.0, 0.0, 8.464], [-6.477, 10.847, 7.045], [-2.944, 9.979, 7.045], [0.589, 9.111, 7.045], [-10.952, 8.243, 7.045], [-7.419, 7.376, 7.045], [-3.886, 6.508, 7.045], [-0.353, 5.64, 7.045], [-11.894, 4.772, 7.045], [-8.361, 3.905, 7.045], [-4.828, 3.037, 7.045], [-1.295, 2.169, 7.045], [-12.836, 1.302, 7.045], [-9.303, 0.434, 7.045], [-2.002, 13.45, 7.045], [1.531, 12.582, 7.045], [-10.01, 11.714, 7.045]]}}], "run_times": ["starting structure from the learned potential PET-MAD, 2 runs (46 to 144 atoms): 30 to 55 s each on 16 vCPUs (AMD EPYC).", "r²SCAN+rVV10 relaxation in our DFT code (46 atoms): 222 s on 16 vCPUs (AMD EPYC).", "r²SCAN+rVV10 single point in our DFT code (46 atoms): 66 s on 16 vCPUs (AMD EPYC).", "r²SCAN+rVV10 single points on the whole and its two parts in our DFT code (46 atoms): 89 s on 16 vCPUs (AMD EPYC).", "r²SCAN+rVV10 relaxation in our DFT code (144 atoms): 692 s on 60 vCPUs (AMD EPYC).", "r²SCAN+rVV10 single point in our DFT code (144 atoms): 381 s on 60 vCPUs (AMD EPYC).", "r²SCAN+rVV10 single points on the whole and its two parts in our DFT code (144 atoms): 245 s on 60 vCPUs (AMD EPYC)."]}